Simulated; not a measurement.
{"formula": "As2Se3", "space_group": "P2_1/c", "property": "a dopant's or impurity's charge states, levels and formation energy", "of": {"defect": "Ge on Se's site", "site": ["Se", "4e", 0.3178, 0.0911, 0.3468]}, "series": ["Guests on Se's site in As2Se3 (P2_1/c)", "Ge on Se's site in different crystals"], "results": {"r²SCAN+rVV10": {"method": {"name": "r²SCAN+rVV10 supercell at one k-point, searched from several starting structures in PBEsol, corrected for its size, and set against HSE06's band edges, with the energies of the states that are stable or nearly so from a larger supercell of 120 atoms at four k-points", "program": "VASP 6.6.1 for the supercells and the alignment of the band edges, and our DFT code for the host's permittivities, gap in HSE06 and competing phases, with our own scripts for the search, the relaxations and the size correction", "known_error": "As it's run here, against 16 measured levels of s and p elements on a site (12 in Si or Ge), this method was 0.09 eV off on average, or 7% of the gap (34% at worst), where guessing mid-gap is 31% off. That passed our mark. It gave no value for 2 more. The tests of the method as it's run here weren't blind: the calculation, and our rules for which values count, were refined after results on those cases had been seen, though nothing was fitted to them. Formation energies were checked only for 8 interstitial 3d metals in Si, and were 0.43 eV (16%) from measured ones on average, and mostly too low.", "formation_energies": "They are VASP's, all raised by 0.01 eV, which is our DFT code's difference from it on single points at a charge of 0, each with its own elements. That is because VASP's PAW files here are lighter."}, "values": {"host_band_gap_in_HSE06_eV": 2.0, "stable_charges": [2, 0, -1, -2], "transition_levels": [{"charges": "+2/0", "above_valence_band_eV": 0.5, "below_conduction_band_eV": 1.49}, {"charges": "0/-1", "above_valence_band_eV": 1.14, "below_conduction_band_eV": 0.86}, {"charges": "-1/-2", "above_valence_band_eV": 1.4, "below_conduction_band_eV": 0.6}], "formation_energy_with_fermi_level_at_valence_band_top_eV": {"+4": 0.9, "+3": 1.06, "+2": 0.85, "+1": 1.54, "0": 1.86, "-1": 3.0, "-2": 4.4}, "formation_energy_with_fermi_level_in_mid_gap_eV": 1.86, "growth_for_these_energies": {"favours_the_defect": "most", "chemical_potentials_from_elements_at_0_K_eV": {"Ge": -0.44}, "in_equilibrium_with": ["elemental As", "solid GeSe₂ from the Materials Project"]}, "unpaired_electrons": {"+2": 0, "0": 0, "-1": 1, "-2": 0}, "capture_of_a_carrier": {"check_of_the_relaxation_energy": {"method": "r²SCAN+rVV10 in VASP, on its own structures, corrected for each cell's size", "in_the_first_supercell_at_one_k_point_eV": 0.6, "in_120_atoms_with_four_k_points_eV": 0.6}, "charge_before": -1, "captures": "hole", "zero_phonon_line_eV": 1.14, "relaxation_energy_eV": 0.6, "mean_phonon_energy_meV": null, "huang_rhys_factor": null, "classical_barrier_to_nonradiative_capture_eV": null, "emission_peak_if_radiative_eV": 0.54, "emission_width_at_300_K_eV": null}}, "bader_charges": {"method": "Bader's partition of r²SCAN+rVV10's density in our DFT code, on VASP's structures and spins, in units of e. They are usually much smaller than formal charges.", "by_the_cell's_charge": {"+2": {"guest": 0.66, "atom_that_it_replaces": -0.39, "nearest_neighbours": [{"element": "As", "count": 1, "mean_charge": 0.37, "in_the_perfect_crystal": 0.55}, {"element": "Se", "count": 2, "mean_charge": -0.35, "in_the_perfect_crystal": -0.34}]}, "0": {"guest": 0.36, "atom_that_it_replaces": -0.39, "nearest_neighbours": [{"element": "As", "count": 3, "mean_charge": 0.32, "in_the_perfect_crystal": 0.54}, {"element": "Se", "count": 1, "mean_charge": -0.37, "in_the_perfect_crystal": -0.33}]}, "−1": {"guest": 0.35, "atom_that_it_replaces": -0.39, "nearest_neighbours": [{"element": "As", "count": 2, "mean_charge": 0.2, "in_the_perfect_crystal": 0.54}, {"element": "Se", "count": 1, "mean_charge": -0.5, "in_the_perfect_crystal": -0.36}]}, "−2": {"guest": 0.2, "atom_that_it_replaces": -0.39, "nearest_neighbours": [{"element": "As", "count": 4, "mean_charge": 0.28, "in_the_perfect_crystal": 0.54}]}}}, "second_code": {"method": "Our DFT code repeated the stable states in r²SCAN+rVV10 as single points on VASP's structures and spins, with its own PAW files and its own energies of the elements. It then searched each for a lower electronic state, with the spin free and the atoms held. The structures, the band edges, any change in a larger supercell and any hydrogen-like estimate are taken from the first calculation, so those aren't checked.", "levels_above_valence_band": {"(+2/0)": {"VASP_eV": 0.5, "dft_eV": 0.5, "difference_as_percent_of_the_gap": -0.1}, "(0/−1)": {"VASP_eV": 1.14, "dft_eV": 1.15, "difference_as_percent_of_the_gap": 0.5}, "(−1/−2)": {"VASP_eV": 1.4, "dft_eV": 1.42, "difference_as_percent_of_the_gap": 1.0}}, "formation_energy_from_the_elements_in_mid_gap": {"VASP_eV": 1.64, "dft_eV": 1.65, "difference_as_percent": 0.5}, "search_by_charge": {"+2": "It found no state more than 0.05 eV lower.", "0": "It found no state more than 0.05 eV lower.", "−1": "It found no state more than 0.05 eV lower.", "−2": "It found no state more than 0.05 eV lower."}}, "g0w0": {"method": "Our DFT code ran G₀W₀ from r²SCAN, without spin–orbit coupling, on the host's own cell, with a k-mesh of 4×2×2, and on the defect's closed shells, with the supercell's 60 sites and one k-point. A closed shell's quasiparticle gives the level with the atoms held, and our own code corrects that for the cell's size, taking its charge as a point. VASP's energy of the relaxation that follows is added where an electron leaves, and subtracted where one arrives. A level that takes several electrons at once is the mean of its steps. These levels weren't converged in the cell's size or checked against measurements, and a d or f level can depend strongly on the functional from which G₀W₀ starts.", "host's_gap_eV": 2.13, "levels": {"(+2/0)": {"r²SCAN+rVV10's_level_as_percent_of_HSE06's_gap": 25, "G₀W₀'s_level_above_its_valence_band_eV": 0.57, "as_percent_of_its_gap": 27, "steps": [{"from_charge": 2, "to_charge": 1, "G₀W₀'s_level_with_the_atoms_held_eV": 1.45, "r²SCAN+rVV10's_relaxation_energy_eV": 0.63, "change_in_a_larger_supercell_eV": 0.01}, {"from_charge": 0, "to_charge": 1, "G₀W₀'s_level_with_the_atoms_held_eV": 0.12, "r²SCAN+rVV10's_relaxation_energy_eV": 0.17, "change_in_a_larger_supercell_eV": 0.03}]}, "(0/−1)": {"r²SCAN+rVV10's_level_as_percent_of_HSE06's_gap": 57, "G₀W₀'s_level_above_its_valence_band_eV": 1.4, "as_percent_of_its_gap": 65, "steps": [{"from_charge": 0, "to_charge": -1, "G₀W₀'s_level_with_the_atoms_held_eV": 2.15, "r²SCAN+rVV10's_relaxation_energy_eV": 0.72, "change_in_a_larger_supercell_eV": -0.03}]}}}}, "HSE06": {"method": {"name": "HSE06 supercell at one k-point, with the atoms relaxed from where r²SCAN+rVV10 left them after a search in PBEsol, and corrected for its size, with r²SCAN+rVV10's changes of energy in a larger supercell of 120 atoms at four k-points", "program": "Our DFT code, after the semilocal runs in VASP 6.6.1, with our own scripts for the search, the relaxations and the size correction", "known_error": "As it's run here, against 18 measured levels of s and p elements on a site (13 in Si or Ge), this method was 0.08 eV off on average, or 9% of the gap (36% at worst), and mostly too high, where guessing mid-gap is 32% off. That passed our mark. The tests of the method as it's run here weren't blind: the calculation, and our rules for which values count, were refined after results on those cases had been seen, though nothing was fitted to them."}, "values": {"host_band_gap_eV": 2.04, "stable_charges": [4, 2, 0, -1, -2], "further_charges_may_be_stable": true, "transition_levels": [{"charges": "+4/+2", "above_valence_band_eV": 0.02, "below_conduction_band_eV": 2.01}, {"charges": "+2/0", "above_valence_band_eV": 0.51, "below_conduction_band_eV": 1.53}, {"charges": "0/-1", "above_valence_band_eV": 1.27, "below_conduction_band_eV": 0.76}, {"charges": "-1/-2", "above_valence_band_eV": 1.51, "below_conduction_band_eV": 0.53}], "capture_of_a_carrier": {"check_of_the_relaxation_energy": {"method": "r²SCAN+rVV10 in VASP, on its own structures, corrected for each cell's size", "in_the_first_supercell_at_one_k_point_eV": 0.6, "in_120_atoms_with_four_k_points_eV": 0.6}, "charge_before": -1, "captures": "hole", "zero_phonon_line_eV": 1.27, "relaxation_energy_eV": 0.81, "mean_phonon_energy_meV": null, "huang_rhys_factor": null, "classical_barrier_to_nonradiative_capture_eV": null, "emission_peak_if_radiative_eV": null, "emission_width_at_300_K_eV": null}}}, "DD-RSH-CAM": {"method": {"name": "DD-RSH-CAM supercell at one k-point, with the atoms relaxed from where r²SCAN+rVV10 left them after a search in PBEsol, and corrected for its size, with r²SCAN+rVV10's changes of energy in a larger supercell of 120 atoms at four k-points", "program": "Our DFT code, after the semilocal runs in VASP 6.6.1, with our own scripts for the search, the relaxations and the size correction", "known_error": "As it's run here, against 16 measured levels of s and p elements on a site (13 in Si or Ge), this method was 0.10 eV off on average, or 10% of the gap (42% at worst), and mostly too high, where guessing mid-gap is 31% off. That passed our mark. It gave no value for 2 more. The tests of the method as it's run here weren't blind: the calculation, and our rules for which values count, were refined after results on those cases had been seen, though nothing was fitted to them."}, "values": {"host_band_gap_eV": 2.16, "stable_charges": [4, 2, 0, -1, -2], "further_charges_may_be_stable": true, "transition_levels": [{"charges": "+4/+2", "above_valence_band_eV": 0.1, "below_conduction_band_eV": 2.06}, {"charges": "+2/0", "above_valence_band_eV": 0.6, "below_conduction_band_eV": 1.56}, {"charges": "0/-1", "above_valence_band_eV": 1.34, "below_conduction_band_eV": 0.82}, {"charges": "-1/-2", "above_valence_band_eV": 1.56, "below_conduction_band_eV": 0.6}], "capture_of_a_carrier": {"check_of_the_relaxation_energy": {"method": "r²SCAN+rVV10 in VASP, on its own structures, corrected for each cell's size", "in_the_first_supercell_at_one_k_point_eV": 0.6, "in_120_atoms_with_four_k_points_eV": 0.6}, "charge_before": -1, "captures": "hole", "zero_phonon_line_eV": 1.34, "relaxation_energy_eV": 0.78, "mean_phonon_energy_meV": null, "huang_rhys_factor": null, "classical_barrier_to_nonradiative_capture_eV": null, "emission_peak_if_radiative_eV": 0.55, "emission_width_at_300_K_eV": null}}}}, "formation_energy_from_the_elements_in_mid_gap": {"about": "The guest comes from its element at 0 K, and any atom that it replaces returns to its own, so no compound limits their chemical potentials. The Fermi level is in the middle of HSE06's gap, and each method has its own lowest charge there. The elements have r²SCAN's structures and magnetic orders in each method, but for weak moments and moves worth under 0.05 eV, and any change that r²SCAN found in a larger supercell is added in each. Unless it's noted otherwise, the r²SCAN and rev-vdW-DF2 values are VASP's, shifted by our DFT code's difference from it on single points in r²SCAN. The HSE06 value comes from the same code and supercells as its levels, with no dispersion forces. The rev-vdW-DF2 value comes from single points in VASP on r²SCAN's structures and spins, at each charge within 0.5 eV of the lowest in r²SCAN. HSE06's and rev-vdW-DF2's formation energies haven't been checked against measurements.", "r²SCAN+rVV10": {"program": "VASP, shifted towards our DFT code", "charge": 0, "energy_eV": 1.65}, "HSE06": {"program": "our DFT code", "charge": 0, "energy_eV": 1.57, "by_charge_with_fermi_level_at_valence_band_top_eV": {"+4": 0.51, "+2": 0.55, "0": 1.57, "−1": 2.84, "−2": 4.35}}, "rev-vdW-DF2": {"program": "VASP, shifted towards our DFT code", "charge": 0, "energy_eV": 1.36}, "agreement": {"on_the_sign": "they agree", "spread_eV": 0.29, "spread_as_percent_of_the_mean_size": 19}}, "explaining_quantities": {"about": "These are for the first supercell, and the charges that came out stable, except those whose energy is only an estimate. Each functional relaxes from the last one's structure, and stops once it's predicted to gain under 8 meV more (16 in r²SCAN, after its first step), so distances may be a few hundredths of an Å off its own minimum, or still the last one's. One k-point can split bonds that should be equal, by as much as 6% for a soft centre in a narrow gap, and so a splitting of that size doesn't show a real distortion. A guest's move off its site may be false too. Orbitals are Kohn–Sham ones at the supercell's one k-point, which misses the band edges, and count from that functional's own valence-band top with no correction for the cell's charge, so they aren't transition levels. The nearest atoms needn't all be bonded.", "host_band_edges_on_r²SCAN+rVV10's_structure_with_the_mean_potentials_aligned": {"r²SCAN+rVV10": {"valence_band_top_eV": 0.0, "conduction_band_bottom_eV": 1.48}, "HSE06": {"valence_band_top_eV": -0.25, "conduction_band_bottom_eV": 1.75}}, "host_static_permittivity_in_r²SCAN_principal_values": [7.4, 12.0, 14.9], "r²SCAN+rVV10": {"moments_and_shares": "within VASP's atomic spheres", "nearest_atoms_of_the_replaced_atom_Å": {"As": [2.42, 2.44]}, "by_charge": {"+2": {"nearest_atoms_Å": {"Se": [2.55, 2.61], "As": [2.59]}, "guest_off_its_site_Å": 1.88, "largest_move_of_a_host_atom_Å": 0.9, "the_cell's_moment_μB": 0, "highest_filled_orbital": {"eV": -0.06, "percent_on_the_guest": 1}, "lowest_empty_orbital": {"eV": 1.37, "percent_on_the_guest": 4}}, "0": {"nearest_atoms_Å": {"As": [2.47, 2.53, 2.94], "Se": [2.68]}, "guest_off_its_site_Å": 0.61, "largest_move_of_a_host_atom_Å": 0.58, "the_cell's_moment_μB": 0, "highest_filled_orbital": {"eV": 0.08, "percent_on_the_guest": 18}, "lowest_empty_orbital": {"eV": 1.51, "percent_on_the_guest": 8}}, "-1": {"nearest_atoms_Å": {"As": [2.49, 2.56], "Se": [2.53]}, "guest_off_its_site_Å": 0.21, "largest_move_of_a_host_atom_Å": 1.18, "the_cell's_moment_μB": 1, "moment_on_the_guest_μB": 0.01, "highest_filled_orbital": {"eV": 0.29, "percent_on_the_guest": 8}, "lowest_empty_orbital": {"eV": 1.13, "percent_on_the_guest": 3}}, "-2": {"nearest_atoms_Å": {"As": [2.49, 2.53, 2.57, 2.73]}, "guest_off_its_site_Å": 0.61, "largest_move_of_a_host_atom_Å": 0.61, "the_cell's_moment_μB": 0, "highest_filled_orbital": {"eV": 0.22, "percent_on_the_guest": 14}, "lowest_empty_orbital": {"eV": 1.52, "percent_on_the_guest": 1}}}}, "HSE06": {"moments_and_shares": "Hirshfeld's and Voronoi's, in our DFT code", "nearest_atoms_of_the_replaced_atom_Å": {"As": [2.4, 2.42]}, "by_charge": {"+4": {"nearest_atoms_Å": {"As": [2.58], "Se": [2.58, 2.59]}, "guest_off_its_site_Å": 1.92, "largest_move_of_a_host_atom_Å": 0.99, "the_cell's_moment_μB": 0, "highest_filled_orbital": {"eV": -0.13, "percent_on_the_guest": 0}, "lowest_empty_orbital": {"eV": 1.45, "percent_on_the_guest": 1}}, "+2": {"nearest_atoms_Å": {"Se": [2.57, 2.61], "As": [2.58]}, "guest_off_its_site_Å": 1.9, "largest_move_of_a_host_atom_Å": 0.93, "the_cell's_moment_μB": 0, "highest_filled_orbital": {"eV": -0.05, "percent_on_the_guest": 1}, "lowest_empty_orbital": {"eV": 1.91, "percent_on_the_guest": 4}}, "0": {"nearest_atoms_Å": {"As": [2.46, 2.52, 2.93], "Se": [2.68]}, "guest_off_its_site_Å": 0.6, "largest_move_of_a_host_atom_Å": 0.58, "the_cell's_moment_μB": 0, "highest_filled_orbital": {"eV": 0.12, "percent_on_the_guest": 20}, "lowest_empty_orbital": {"eV": 2.08, "percent_on_the_guest": 10}}, "-1": {"nearest_atoms_Å": {"As": [2.49, 2.54], "Se": [2.51]}, "guest_off_its_site_Å": 0.21, "largest_move_of_a_host_atom_Å": 1.23, "the_cell's_moment_μB": 1, "moment_on_the_guest_μB": 0.02, "highest_filled_orbital": {"eV": 0.32, "percent_on_the_guest": 12}, "lowest_empty_orbital": {"eV": 1.64, "percent_on_the_guest": 3}}, "-2": {"nearest_atoms_Å": {"As": [2.48, 2.52, 2.57, 2.71]}, "guest_off_its_site_Å": 0.63, "largest_move_of_a_host_atom_Å": 0.63, "the_cell's_moment_μB": 0, "highest_filled_orbital": {"eV": 0.31, "percent_on_the_guest": 14}, "lowest_empty_orbital": {"eV": 2.1, "percent_on_the_guest": 1}}}}, "DD-RSH-CAM": {"moments_and_shares": "Hirshfeld's and Voronoi's, in our DFT code", "nearest_atoms_of_the_replaced_atom_Å": {"As": [2.4, 2.42]}, "by_charge": {"+4": {"nearest_atoms_Å": {"As": [2.58], "Se": [2.59, 2.59]}, "guest_off_its_site_Å": 1.92, "largest_move_of_a_host_atom_Å": 0.99, "the_cell's_moment_μB": 0, "highest_filled_orbital": {"eV": -0.13, "percent_on_the_guest": 0}, "lowest_empty_orbital": {"eV": 1.6, "percent_on_the_guest": 1}}, "+2": {"nearest_atoms_Å": {"Se": [2.57, 2.62], "As": [2.59]}, "guest_off_its_site_Å": 1.89, "largest_move_of_a_host_atom_Å": 0.92, "the_cell's_moment_μB": 0, "highest_filled_orbital": {"eV": -0.05, "percent_on_the_guest": 1}, "lowest_empty_orbital": {"eV": 2.05, "percent_on_the_guest": 4}}, "0": {"nearest_atoms_Å": {"As": [2.47, 2.53, 2.93], "Se": [2.69]}, "guest_off_its_site_Å": 0.6, "largest_move_of_a_host_atom_Å": 0.58, "the_cell's_moment_μB": 0, "highest_filled_orbital": {"eV": 0.13, "percent_on_the_guest": 20}, "lowest_empty_orbital": {"eV": 2.2, "percent_on_the_guest": 10}}, "-1": {"nearest_atoms_Å": {"As": [2.5, 2.55], "Se": [2.51]}, "guest_off_its_site_Å": 0.21, "largest_move_of_a_host_atom_Å": 1.23, "the_cell's_moment_μB": 1, "moment_on_the_guest_μB": 0.02, "highest_filled_orbital": {"eV": 0.33, "percent_on_the_guest": 13}, "lowest_empty_orbital": {"eV": 1.76, "percent_on_the_guest": 3}}, "-2": {"nearest_atoms_Å": {"As": [2.49, 2.53, 2.57, 2.71]}, "guest_off_its_site_Å": 0.63, "largest_move_of_a_host_atom_Å": 0.63, "the_cell's_moment_μB": 0, "highest_filled_orbital": {"eV": 0.31, "percent_on_the_guest": 14}, "lowest_empty_orbital": {"eV": 2.23, "percent_on_the_guest": 1}}}}}, "structure": {"host": {"relaxed_in": "r²SCAN+rVV10", "relaxed_by": "our DFT code", "cell": {"a": 4.322, "b": 9.996, "c": 12.807, "beta": 109.2}, "sites": [["As", "4e", 0.108, 0.1757, 0.4892], ["As", "4e", 0.3747, 0.1973, 0.7645], ["Se", "4e", 0.1281, 0.6193, 0.5974], ["Se", "4e", 0.3178, 0.0911, 0.3468], ["Se", "4e", 0.4401, 0.702, 0.3782]], "starting_structure": "a measured one from the Crystallography Open Database"}, "defect_in_r²SCAN+rVV10": {"supercell_vectors_Å": [[0.0, 9.996, 0.0], [0.104, 0.0, 12.094], [12.967, 0.0, 0.006]], "the_16_nearest_atoms_from_the_guest_by_charge_Å": {"+2": [["Se", 1.12, -0.52, -2.24], ["As", -1.94, -1.58, -0.66], ["Se", 1.21, -2.07, 1.04], ["As", -0.04, 2.68, 1.93], ["As", 2.97, -1.32, -0.67], ["As", -1.77, -1.13, 2.75], ["Se", -1.43, 2.58, -1.93], ["Se", -3.49, 1.46, 0.76], ["As", 2.61, -0.95, 2.84], ["Se", 2.59, 2.6, -1.72], ["Se", -1.06, -3.56, -1.62], ["Se", -3.29, -0.58, -2.33], ["As", 1.34, 3.88, 0.0], ["Se", -3.25, -2.37, 1.19], ["As", 0.38, -2.64, -3.32], ["Se", 1.0, -0.25, 4.48]], "0": [["As", -0.05, 1.88, -1.6], ["As", -2.0, 0.65, 1.4], ["Se", 1.31, 2.3, 0.42], ["As", 2.55, 0.37, 1.43], ["As", 1.32, -2.86, 1.62], ["Se", -0.66, 1.81, 3.04], ["Se", 1.54, 1.0, -3.2], ["As", 1.34, -3.01, -1.69], ["Se", -2.65, 2.73, 0.34], ["Se", -0.17, -1.99, 3.35], ["Se", 3.94, -0.21, -0.43], ["Se", -0.21, -2.17, -3.36], ["Se", -0.09, -4.03, 0.01], ["Se", -2.78, 0.98, -3.07], ["As", -3.01, -2.82, 1.65], ["As", -3.05, -2.98, -1.68]], "-1": [["As", 0.67, 2.27, -0.78], ["Se", -1.76, 0.43, -1.76], ["As", -1.47, 0.81, 1.93], ["As", 1.75, -2.76, -1.13], ["Se", 2.05, 1.24, -2.54], ["As", 2.87, 0.92, 1.88], ["Se", 0.2, -2.12, -2.86], ["Se", -2.32, 2.86, 0.97], ["As", 1.78, -2.61, 2.17], ["Se", 2.27, 2.99, 0.85], ["Se", 0.42, -3.89, 0.58], ["As", -2.46, -2.92, -1.15], ["As", -3.5, 1.78, -0.78], ["Se", -0.01, 2.03, 3.46], ["As", -2.51, -2.65, 2.16], ["Se", 0.27, -1.8, 3.91]], "-2": [["As", 0.12, 2.2, -1.16], ["As", 1.98, 0.65, 1.44], ["As", -1.88, 0.63, 1.63], ["As", 0.89, -2.29, -1.2], ["Se", 1.6, 2.9, 0.64], ["As", 1.15, -2.59, 2.04], ["Se", 1.61, 1.28, -2.87], ["Se", -0.64, -1.85, -2.99], ["Se", -0.28, -3.72, 0.41], ["Se", 3.77, 0.04, -0.14], ["Se", -2.59, 2.72, 0.63], ["Se", -0.63, 1.98, 3.25], ["Se", -2.86, 1.12, -2.78], ["Se", -0.36, -1.8, 3.76], ["As", -3.15, -2.8, -1.33], ["As", -3.15, -2.66, 1.98]]}}}, "notes": {"on all the methods": ["Charges from +4 to −2 were calculated, in a supercell of 60 atoms whose images lie 10.0 Å apart. There, at one mean-value k-point, away from Γ, VASP relaxed 243 defect structures with PBEsol, and then, with r²SCAN+rVV10, the best at each charge that the defect held. A relaxation stops, often at its first step in the second functional, once it is predicted to gain under 4 meV more in the first or 8 meV in the second (16 after its first step), and that gain is counted. One that runs out of steps may have up to 50 meV left. The size correction (after Kumagai and Oba) uses a static permittivity of 7.4 to 14.9 by axis. Of the structures in PBEsol, 76 began from random distortions on the reported site, at charges of +4, +3, +2, +1, 0, −1 and −2, and 13 of these came to no usable end. Where PBEsol left other forms near the best there, the lowest few were relaxed in r²SCAN+rVV10 too. Last, eleven in PBEsol began from the best structure of a nearby charge. That stage, with its finds carried to nearby charges, lowered the first supercell's own state by 0.13 eV at −1. Since the first supercell's size can decide between close structures, two more of them, at charges of 0 and −2, were relaxed in r²SCAN+rVV10 in a larger one too. No clearly lower state came of that. Each of three sites of Se had its own search through the charges. The numbers here are for the site Se2, on which the defect costs least in r²SCAN+rVV10, to within 0.05 eV, at a charge of 0.", "The levels on the other sites are only for information, and are from r²SCAN+rVV10's energies in the first supercell, counted from HSE06's valence-band top. On Se3 it costs 0.13 eV more in mid-gap, and has (+4/+3) at 0.23 eV; (+3/+1) at 0.30 eV; (+1/0) at 0.54 eV; (0/−1) at 1.29 eV; (−1/−2) at 1.65 eV, though not all of that is settled. On Se1 it costs 0.06 eV more in mid-gap, and has (+2/0) at 0.66 eV; (0/−2) at 1.49 eV.", "Only the nearest neighbours are listed, so longer bonds may be left out.", "An element's sites are numbered in the order in which the structure lists them.", "Every value leaves out spin–orbit coupling, which in r²SCAN+rVV10 hardly changes the host's gap.", "The host was relaxed with its symmetry kept. On a coarser k-mesh that both codes took, VASP's gap with the supercell's PAW files differs from our DFT code's in HSE06 by −0.006 eV (−0.3%), and in DD-RSH-CAM by +0.011 eV (+0.5%).", "DD-RSH-CAM's share of exact exchange comes from the electronic permittivity in r²SCAN, and wasn't made self-consistent. Fitted to the screening in the random-phase approximation on r²SCAN's bands, its inverse range is 1.20 Å⁻¹.", "The search can still miss a lower structure. In 91 settled defects of a random sample, twelve further random starting structures at each charge that they held lowered the least energy at some Fermi level by over 0.1 eV in 11, in r²SCAN's first supercell. The median of those falls was 0.4 eV (17% of the gap), and the largest 1.9 eV. Counting unstable charges too, 27 of 424 states fell by over 0.1 eV. This record's values include no such further random structures.", "At a charge of −1, the stage with random starts replaced the search's earlier state, for a gain of under 0.5 eV. That earlier state didn't go on to any larger supercell or hybrid, where it could be the lower. ", "To scale any error here, 0.1 eV is 5% of this crystal's gap in HSE06. The tests and other runs of ours that the methods' notes cite mostly used earlier builds of the programs."], "on r²SCAN+rVV10": ["Aligned by the mean electrostatic potential, HSE06's valence-band top lies 0.25 eV below r²SCAN+rVV10's, and its conduction-band bottom 0.26 eV above r²SCAN+rVV10's, whose gap is 1.48 eV with the supercell's settings. Unless it is said below, a deep level stays put while those edges move, so its depth changes by that edge's shift.", "With r²SCAN+rVV10, VASP also relaxed the states that are stable or nearly so in a larger supercell, of 120 atoms whose images lie 15.7 Å apart, and corrected them likewise. That changed their energies by −0.02 eV at +4, +0.14 eV at +3, +0.02 eV at +2, +0.02 eV at +1, +0.05 eV at 0, +0.01 eV at −1, −0.04 eV at −1 with the hole trapped and +0.09 eV at −2. In that cell they and the perfect crystal were last relaxed with four k-points in place of one, which by itself changed their energies by up to 0.05 eV, except that a state with a trapped or a widely spread carrier kept one, and takes that change from a state without it. The results include those changes, while the structures and the relaxation that follows a capture are the first cell's. Any other charge takes the change of the nearest one that was repeated without a trapped carrier. Counting from the valence-band top, the first cell alone gave (+2/0) at 0.49 eV; (0/−1) at 1.17 eV; (−1/−2) at 1.32 eV.", "The level (+2/0) takes more than one electron at once (negative U), and there the charge +1 lies 0.19 eV higher.", "At a charge of −2, it has 4 As at 2.49 to 2.73 Å, where Se had 2 As at 2.41 to 2.44 Å, and lies 0.6 Å off the site. At a charge of −1, with one unpaired electron and 59% of the atoms' spin on one As, it has 2 As at 2.49 to 2.56 Å and 1 Se at 2.53 Å, where Se had 2 As at 2.41 to 2.44 Å, and one Se atom has moved 1.2 Å towards the defect's site. At a charge of 0, it has 3 As at 2.47 to 2.94 Å and 1 Se at 2.68 Å, where Se had 2 As at 2.41 to 2.44 Å, and lies 0.6 Å off the site. At a charge of +2, it has 2 Se at 2.55 to 2.61 Å and 1 As at 2.59 Å, where Se had 2 As at 2.41 to 2.44 Å (of which 2 As are now 3.30 to 4.11 Å away), and lies 1.9 Å off the site, and one As atom has moved 0.9 Å towards the defect's site.", "At a charge of +4 it or the atoms near it can rearrange, but the best such structure that was found misses being stable by 0.04 eV where it comes nearest: it has 2 Se at 2.58 Å and 1 As at 2.59 Å, where Se had 2 As at 2.41 to 2.44 Å (of which 2 As are now 3.93 to 5.02 Å away), and lies 1.9 Å off the site, and one As atom has moved 1.0 Å away from the defect's site.", "At a charge of −1 the defect can capture a hole from the valence-band top, which frees 1.14 eV. The atoms then move, by 16.8 amu^½ Å in mass-weighted distance, and give 0.60 eV to phonons, so the emission peaks at 0.54 eV. Of that relaxation, 0.02 eV is the correction for the cell's size, mostly for the ions' polarisation beyond it. The motion and its forces are only those within the cell. Any error in HSE06's gap passes into these energies. So this capture's relaxation probably includes a step from one well to another, which one pair of parabolas doesn't describe, and no phonon energy, Huang–Rhys factor, barrier or width is given. With the atoms held, the captured hole's level lies near its band as the supercell's own run has that, which needn't be at the edge from which these energies count. So it may be mixed with that band's states, which would weaken the forces, and the phonons' energy, the Huang–Rhys factor and any emission's width aren't settled. In our tests of an earlier version of this method in GaN, emission peaks were 0.15 to 0.9 eV too low, or 4 to 26% of its gap.", "At a charge of +4 at least one starting structure didn't settle, or moved atoms too far out for this cell, and is left out.", "The size correction reaches 1.7 eV in the first supercell, so the energy at a charge of +4 is less sure.", "The chemical potentials rest on energies at 0 K in r²SCAN+rVV10, by our DFT code, of the elements, the host and any competing phases, each relaxed within its symmetry and searched for lower magnetic states in small cells. Those phases were picked from lists of known and predicted crystals by earlier calculations and learned potentials' estimates, so one may have been missed. Unmeasured cells that seem to be only the host with a little of the guest weren't counted."], "on HSE06": ["Our DFT code then relaxed the perfect cell and eight of the defect's structures in HSE06, on the same lattice but without dispersion forces. The perfect cell's atoms moved by up to 0.03 Å, which gained 0.11 eV, and the defect's structures were given the same moves beforehand. The valence-band top and the gap of 2.04 eV are HSE06's by our DFT code for the crystal's own cell, whose atoms were relaxed likewise, but on a k-mesh and with its symmetry kept. That widened the gap by 0.04 eV.", "At each structure's end our DFT code searched for a lower electronic state, with the net spin free. The atoms were held in that search, so it can miss a state that is lower only once they have moved. For the states that count it found none more than 0.03 eV lower.", "With r²SCAN+rVV10, VASP also relaxed the states that are stable or nearly so in a larger supercell, of 120 atoms whose images lie 15.7 Å apart, and corrected them likewise. That changed their energies by −0.02 eV at +4, +0.14 eV at +3, +0.02 eV at +2, +0.02 eV at +1, +0.05 eV at 0, +0.01 eV at −1 and +0.09 eV at −2. In that cell they and the perfect crystal were last relaxed with four k-points in place of one, which by itself changed their energies by up to 0.05 eV, except that a state with a trapped or a widely spread carrier kept one, and takes that change from a state without it. HSE06 wasn't run in that cell, and its energies at those charges are given the same changes. Any other charge takes the change of the nearest one that was repeated without a trapped carrier. Where its own hole is spread and not trapped, that state takes the change of the one without it.", "As the Fermi level rises through the gap, the defect's charge goes from +4 to +2, then 0, then −1, then −2. (+4/+2) lies 0.02 eV above the valence-band top and 2.01 eV below the conduction-band bottom. It takes more than one electron at once (negative U), and there the charge +3 lies 0.17 eV higher. (+2/0) lies 0.51 eV above the valence-band top and 1.53 eV below the conduction-band bottom. It takes more than one electron at once (negative U), and there the charge +1 lies 0.21 eV higher. (0/−1) lies 1.27 eV above the valence-band top and 0.76 eV below the conduction-band bottom. (−1/−2) lies 1.51 eV above the valence-band top and 0.53 eV below the conduction-band bottom.", "Counting from the valence-band top, the study from r²SCAN+rVV10's energies, in HSE06's gap of 2.00 eV on r²SCAN's structure, has (+2/0) at 0.50 eV; (0/−1) at 1.14 eV; (−1/−2) at 1.40 eV.", "At a charge of −2, it has 4 As at 2.48 to 2.71 Å, where Se had 2 As at 2.39 to 2.42 Å, and lies 0.6 Å off the site. At a charge of −1, with one unpaired electron and 60% of the atoms' spin on one As, it has 2 As at 2.49 to 2.54 Å and 1 Se at 2.51 Å, where Se had 2 As at 2.39 to 2.42 Å, and one Se atom has moved 1.2 Å towards the defect's site. At a charge of 0, it has 3 As at 2.46 to 2.93 Å and 1 Se at 2.68 Å, where Se had 2 As at 2.39 to 2.42 Å, and lies 0.6 Å off the site. At a charge of +2, it has 2 Se at 2.57 to 2.61 Å and 1 As at 2.58 Å, where Se had 2 As at 2.39 to 2.42 Å (of which 2 As are now 3.30 to 4.10 Å away), and lies 1.9 Å off the site, and one As atom has moved 0.9 Å towards the defect's site. At a charge of +4, it has 1 As at 2.58 Å and 2 Se at 2.58 Å, where Se had 2 As at 2.39 to 2.42 Å (of which 2 As are now 3.94 to 5.01 Å away), and lies 1.9 Å off the site, and one As atom has moved 1.0 Å away from the defect's site.", "The defect's own relaxation in HSE06 gained 0.02 eV at +4, 0.04 eV at +3, 0.03 eV at +2, 0.01 eV at +1, 0.01 eV at 0, 0.02 eV at −1 and 0.03 eV at −2.", "At a charge of −1 the defect can capture a hole from the valence-band top, which frees 1.27 eV. The atoms then move, by 17.1 amu^½ Å in mass-weighted distance, and give 0.81 eV to phonons, so the emission peaks at 0.46 eV. Any error in HSE06's gap passes into these energies. So this capture's relaxation probably includes a step from one well to another, which one pair of parabolas doesn't describe, and no phonon energy, Huang–Rhys factor, barrier or width is given. By these energies so much of what the capture frees goes to phonons that it would hardly give light, so its peak is only for information. This hybrid's light, as it's calculated here, wasn't checked against measurement.", "At a charge of +4 at least one starting structure didn't settle, or moved atoms too far out for this cell, and is left out. That near the valence-band top, and at so high a charge, (+4/+2) may not lie in the gap at all, given the error of the correction for the cell's size.", "No charge more positive than +4 was calculated, though it may reach one, so a level may be missing, and the formation energy too high."], "on DD-RSH-CAM": ["Our DFT code then relaxed the perfect cell and eight of the defect's structures in DD-RSH-CAM, on the same lattice but without dispersion forces. The perfect cell's atoms moved by up to 0.03 Å, which gained 0.12 eV, and the defect's structures were given the same moves beforehand. The valence-band top and the gap of 2.16 eV are DD-RSH-CAM's by our DFT code for the crystal's own cell, whose atoms were relaxed likewise, but on a k-mesh and with its symmetry kept. That widened the gap by 0.04 eV. DD-RSH-CAM's share of exact exchange falls from 100% at short range to 11% at long range, which is the inverse of the crystal's electronic permittivity, and is half way between at 0.4 Å.", "At each structure's end our DFT code searched for a lower electronic state, with the net spin free. The atoms were held in that search, so it can miss a state that is lower only once they have moved. For the states that count it found none more than 0.03 eV lower.", "With r²SCAN+rVV10, VASP also relaxed the states that are stable or nearly so in a larger supercell, of 120 atoms whose images lie 15.7 Å apart, and corrected them likewise. That changed their energies by −0.02 eV at +4, +0.14 eV at +3, +0.02 eV at +2, +0.02 eV at +1, +0.05 eV at 0, +0.01 eV at −1 and +0.09 eV at −2. In that cell they and the perfect crystal were last relaxed with four k-points in place of one, which by itself changed their energies by up to 0.05 eV, except that a state with a trapped or a widely spread carrier kept one, and takes that change from a state without it. DD-RSH-CAM wasn't run in that cell, and its energies at those charges are given the same changes. Any other charge takes the change of the nearest one that was repeated without a trapped carrier. Where its own hole is spread and not trapped, that state takes the change of the one without it.", "As the Fermi level rises through the gap, the defect's charge goes from +4 to +2, then 0, then −1, then −2. (+4/+2) lies 0.10 eV above the valence-band top and 2.06 eV below the conduction-band bottom. It takes more than one electron at once (negative U), and there the charge +3 lies 0.17 eV higher. (+2/0) lies 0.60 eV above the valence-band top and 1.56 eV below the conduction-band bottom. It takes more than one electron at once (negative U), and there the charge +1 lies 0.22 eV higher. (0/−1) lies 1.34 eV above the valence-band top and 0.82 eV below the conduction-band bottom. (−1/−2) lies 1.56 eV above the valence-band top and 0.60 eV below the conduction-band bottom.", "Counting from the valence-band top, the study from r²SCAN+rVV10's energies, in HSE06's gap of 2.0 eV, has (+2/0) at 0.50 eV; (0/−1) at 1.14 eV; (−1/−2) at 1.40 eV. That puts (+2/0) 1.49 eV, (0/−1) 0.86 eV and (−1/−2) 0.60 eV below HSE06's conduction-band bottom.", "At a charge of −2, it has 4 As at 2.49 to 2.71 Å, where Se had 2 As at 2.39 to 2.42 Å, and lies 0.6 Å off the site. At a charge of −1, with one unpaired electron and 59% of the atoms' spin on one As, it has 2 As at 2.50 to 2.55 Å and 1 Se at 2.51 Å, where Se had 2 As at 2.39 to 2.42 Å, and one Se atom has moved 1.2 Å towards the defect's site. At a charge of 0, it has 3 As at 2.47 to 2.93 Å and 1 Se at 2.69 Å, where Se had 2 As at 2.39 to 2.42 Å, and lies 0.6 Å off the site. At a charge of +2, it has 2 Se at 2.57 to 2.62 Å and 1 As at 2.59 Å, where Se had 2 As at 2.39 to 2.42 Å (of which 2 As are now 3.30 to 4.10 Å away), and lies 1.9 Å off the site, and one As atom has moved 0.9 Å towards the defect's site. At a charge of +4, it has 1 As at 2.58 Å and 2 Se at 2.59 Å, where Se had 2 As at 2.39 to 2.42 Å (of which 2 As are now 3.93 to 5.01 Å away), and lies 1.9 Å off the site, and one As atom has moved 1.0 Å away from the defect's site.", "The defect's own relaxation in DD-RSH-CAM gained 0.02 eV at +4, 0.04 eV at +3, 0.02 eV at +2, 0.01 eV at +1, 0.01 eV at 0, 0.02 eV at −1 and 0.03 eV at −2.", "At a charge of −1 the defect can capture a hole from the valence-band top, which frees 1.34 eV. The atoms then move, by 17.1 amu^½ Å in mass-weighted distance, and give 0.78 eV to phonons, so the emission peaks at 0.55 eV. Any error in DD-RSH-CAM's gap passes into these energies. So this capture's relaxation probably includes a step from one well to another, which one pair of parabolas doesn't describe, and no phonon energy, Huang–Rhys factor, barrier or width is given. This hybrid's light, as it's calculated here, wasn't checked against measurement.", "At a charge of +4 at least one starting structure didn't settle, or moved atoms too far out for this cell, and is left out. That near the valence-band top, and at so high a charge, (+4/+2) may not lie in the gap at all, given the error of the correction for the cell's size.", "The charge −1 is stable by only 0.11 eV, which is within this method's error, so it may not be stable at all.", "No charge more positive than +4 was calculated, though it may reach one, so a level may be missing, and the formation energy too high."]}, "run_times": ["HSE06 single point, with a search for lower states, in our DFT code, 2 runs (60 atoms): 172 to 222 s each on 8 vCPUs (AMD EPYC).", "HSE06 relaxation, with a search for lower states, in our DFT code (60 atoms): 16 s on one H200.", "HSE06 band edges of the host in our DFT code (20 atoms): 18 s on 16 vCPUs (AMD EPYC).", "HSE06 relaxation of the host's own cell in our DFT code (20 atoms): 133 s on 8 vCPUs (Intel Xeon).", "HSE06 band edges of the host in our DFT code (20 atoms): 52 s on 8 vCPUs (AMD EPYC).", "HSE06 relaxation, with a search for lower states, in our DFT code, 8 runs (60 atoms): 499 to 887 s each on 8 vCPUs (AMD EPYC, Intel Xeon).", "DD-RSH-CAM single point, with a search for lower states, in our DFT code, 2 runs (60 atoms): 384 to 804 s each on 8 vCPUs (AMD EPYC, Intel Xeon).", "DD-RSH-CAM relaxation, with a search for lower states, in our DFT code, 9 runs (60 atoms): 313 to 3,456 s each on 8 vCPUs (AMD EPYC, Intel Xeon).", "DD-RSH-CAM band edges of the host in our DFT code (20 atoms): 24 s on 16 vCPUs (AMD EPYC).", "DD-RSH-CAM relaxation of the host's own cell in our DFT code (20 atoms): 84 s on 8 vCPUs (AMD EPYC).", "DD-RSH-CAM band edges of the host in our DFT code (20 atoms): 127 s on 8 vCPUs (Intel Xeon).", "HSE06 single point of a reference in our DFT code, 2 runs (2 to 3 atoms): 16 to 17 s each on 8 vCPUs (AMD EPYC).", "r²SCAN+rVV10 single point, with a search for lower states, in our DFT code, 5 runs (60 atoms): 71 to 230 s each on 8 vCPUs (AMD EPYC, Intel Xeon).", "r²SCAN+rVV10 single point of a reference in our DFT code, 2 runs (2 to 3 atoms): 3 s each on 8 vCPUs (AMD EPYC).", "G₀W₀ of the host in our DFT code (20 atoms): 68 s on 16 vCPUs (Intel Xeon).", "G₀W₀ of a doped supercell in our DFT code, 2 runs (60 atoms): 312 to 316 s each on 16 vCPUs (Intel Xeon)."]}